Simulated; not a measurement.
{"formula": "Zr3N4", "space_group": "Fd-3m", "property": "band gap", "method": {"name": "HSE06, without phonons or spin–orbit coupling, but for the values that name the coupling", "program": "dft", "known_error": "In our tests on 150 semiconductors to which it gave 1 to 4 eV, HSE06 missed the measured gap by 0.3 eV on average, and was up to about 1 eV too narrow in ionic ones."}, "caution": "The crystal's structure or ground state is in some doubt; see the notes after the results.", "structure": {"origin_choice": 2, "cell": {"a": 9.138}, "sites": [["Zr", "8a", 0.125, 0.125, 0.125], ["Zr", "16d", 0.5, 0.5, 0.5], ["N", "32e", 0.2579, 0.2579, 0.2579]], "relaxed_in": "r²SCAN", "starting_structure": "a calculated one from the Materials Project"}, "values": {"band_gap_eV": 1.59, "gap_type": "indirect", "valence_top_at": "X", "conduction_bottom_at": "Γ", "least_direct_gap_eV": 1.78, "least_direct_gap_at": "Γ", "band_gap_with_spin_orbit_eV": 1.59}, "measured": ["Measured on Zr3N4 (cubic (c-Zr3N4), I-43d): band gap 1.6 eV.", "Measured on Zr3N4 (cubic Th3P4 type, I-43d): band gap 1.6 eV (direct; spectroscopy combined with theory, soft X-ray spectroscopy).", "Measured on Zr3N4 (phase not stated): band gap 2.2 eV (approximate value)."], "ground_state": {"method": "r²SCAN", "program": "dft", "energy_above_hull_meV_per_atom": 43, "band_gap_eV": 0.97, "magnetic_order": "none"}, "notes_on_the_results": {"notes": ["Spin–orbit coupling doesn't change the gap in r²SCAN on this structure, and so is taken not to change HSE06's.", "The remaining notes are on the crystal's structure and ground state.", "The crystal lies 43 meV per atom above another structure of this formula, one from the Materials Project in space group Pnma."]}, "run_times": {"this_property": ["HSE06 single point with band energies (14 atoms, 5×5×5 k-mesh, bands at 2 k-points): 32 s on 16 vCPUs (AMD EPYC).", "r²SCAN+SOC single point with band energies (14 atoms, 5×5×5 k-mesh, with a search for the band edges over many further k-points): 9 s on 16 vCPUs (AMD EPYC).", "Together these used 11 vCPU-minutes.", "Of these, the runs added for a study of the band edges with spin–orbit coupling (methods run: r²SCAN+SOC) used 2.4 vCPU-minutes.", "A calculation may also rest on runs that weren't added for it."]}}